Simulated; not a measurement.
{"series": "Core levels of the products of the adsorption of HCOOH on metals with adsorbed O", "what_changes": "the metal, with its usual cover of O", "about": "These values are gathered from the members' own records, and the series may have further members that aren't given here. A pair of members is compared in the methods that have both. The methods disagree on it if two put it in opposite orders, each by more than any stated margin, and it's otherwise too close to tell if one is within that margin. Signs are counted likewise. A percentage is null where the mean size is within the margin. Agreement between methods doesn't show that they're right.", "quantities": [{"quantity": "O 1s binding energy from the Fermi level, in eV", "methods_and_checks": ["Plane-wave PAW DFT in VASP 6.6.1, as the difference of total energies with and without a core hole, corrected on a surface for the hole's periodic images. Each functional takes the same structure, which r²SCAN+rVV10 in our DFT code relaxed, mostly from a learned potential's proposal. Each element's binding energies are tied to one measured line, so the functionals' agreement on their size shows little, and it's their changes between members that test them. The runs have a frozen core, and on our test molecules r²SCAN's 2p shifts of Al, Si, P and S were on average 6 to 7% larger than all-electron PySCF's, by up to 0.6 eV, and some metals' were off by as large a share or more. A small shift whose initial- and final-state parts nearly cancel can be off by a larger one. A member with unlike atoms of an element gives the sort that its note names. Unless the quantity names an element, that atom can be of another element from one member to the next, as the one that binds comes first. Outside metals each face has its own zero, its vacuum level, so a change of binding energy between faces includes that of their potentials, and spectra wouldn't show it as it stands. Members can differ in their site and coverage, and their own records have the known errors."], "members": [{"member": "Mo(110), with half a layer of O in threefold hollows (2×1)", "note": "1s of O in CHO2, bonded to C, and to 2 Mo of the surface", "r²SCAN": 532.14, "RPBE": 532.05, "PBEsol": 532.19}, {"member": "W(110), with half a layer of O in threefold hollows (2×1)", "note": "1s of O, bonded to 3 W of the surface; its sort is unchecked against measurements", "r²SCAN": 530.31, "RPBE": 530.4, "PBEsol": 530.59}], "agreement": {"margin": 0.1, "all methods": {"on_each_member's_sign": {"agree": 2, "disagree": 0}, "on_each_pair's_order": {"agree": 1, "disagree": 0}}, "RPBE against r²SCAN": {"on_each_member's_sign": {"agree": 2, "disagree": 0}, "on_each_pair's_order": {"agree": 1, "disagree": 0}, "mean_difference": 0.0, "mean_absolute_difference_as_percent_of_the_mean_size": 0.0, "mean_absolute_difference_in_changes_between_members_as_percent_of_their_mean_size": 9.8}, "PBEsol against r²SCAN": {"on_each_member's_sign": {"agree": 2, "disagree": 0}, "on_each_pair's_order": {"agree": 1, "disagree": 0}, "mean_difference": 0.165, "mean_absolute_difference_as_percent_of_the_mean_size": 0.0, "mean_absolute_difference_in_changes_between_members_as_percent_of_their_mean_size": 12.6}}}, {"quantity": "shift from free HCOOH's O bonded to C, in eV", "methods_and_checks": ["Plane-wave PAW DFT in VASP 6.6.1, as the difference of total energies with and without a core hole, corrected on a surface for the hole's periodic images. Each functional takes the same structure, which r²SCAN+rVV10 in our DFT code relaxed, mostly from a learned potential's proposal. Each element's binding energies are tied to one measured line, so the functionals' agreement on their size shows little, and it's their changes between members that test them. The runs have a frozen core, and on our test molecules r²SCAN's 2p shifts of Al, Si, P and S were on average 6 to 7% larger than all-electron PySCF's, by up to 0.6 eV, and some metals' were off by as large a share or more. A small shift whose initial- and final-state parts nearly cancel can be off by a larger one. A member with unlike atoms of an element gives the sort that its note names. Unless the quantity names an element, that atom can be of another element from one member to the next, as the one that binds comes first. Outside metals each face has its own zero, its vacuum level, so a change of binding energy between faces includes that of their potentials, and spectra wouldn't show it as it stands. Members can differ in their site and coverage, and their own records have the known errors."], "members": [{"member": "Mo(110), with half a layer of O in threefold hollows (2×1)", "note": "1s of O in CHO2, bonded to C, and to 2 Mo of the surface; counted from free HCOOH's O bonded to C", "r²SCAN": -1.64, "RPBE": -1.85, "PBEsol": -1.62}, {"member": "W(110), with half a layer of O in threefold hollows (2×1)", "note": "1s of O, bonded to 3 W of the surface; counted from free HCOOH's O bonded to C; its sort is unchecked against measurements", "r²SCAN": -3.49, "RPBE": -3.53, "PBEsol": -3.23}], "agreement": {"margin": 0.1, "all methods": {"on_each_member's_sign": {"agree": 2, "disagree": 0}, "on_each_pair's_order": {"agree": 1, "disagree": 0}}, "RPBE against r²SCAN": {"on_each_member's_sign": {"agree": 2, "disagree": 0}, "on_each_pair's_order": {"agree": 1, "disagree": 0}, "mean_difference": -0.125, "mean_absolute_difference_as_percent_of_the_mean_size": 4.9, "mean_absolute_difference_in_changes_between_members_as_percent_of_their_mean_size": 9.2}, "PBEsol against r²SCAN": {"on_each_member's_sign": {"agree": 2, "disagree": 0}, "on_each_pair's_order": {"agree": 1, "disagree": 0}, "mean_difference": 0.14, "mean_absolute_difference_as_percent_of_the_mean_size": 5.5, "mean_absolute_difference_in_changes_between_members_as_percent_of_their_mean_size": 13.0}}}, {"quantity": "C 1s binding energy from the Fermi level, in eV", "methods_and_checks": ["Plane-wave PAW DFT in VASP 6.6.1, as the difference of total energies with and without a core hole, corrected on a surface for the hole's periodic images. Each functional takes the same structure, which r²SCAN+rVV10 in our DFT code relaxed, mostly from a learned potential's proposal. Each element's binding energies are tied to one measured line, so the functionals' agreement on their size shows little, and it's their changes between members that test them. The runs have a frozen core, and on our test molecules r²SCAN's 2p shifts of Al, Si, P and S were on average 6 to 7% larger than all-electron PySCF's, by up to 0.6 eV, and some metals' were off by as large a share or more. A small shift whose initial- and final-state parts nearly cancel can be off by a larger one. A member with unlike atoms of an element gives the sort that its note names. Unless the quantity names an element, that atom can be of another element from one member to the next, as the one that binds comes first. Outside metals each face has its own zero, its vacuum level, so a change of binding energy between faces includes that of their potentials, and spectra wouldn't show it as it stands. Members can differ in their site and coverage, and their own records have the known errors."], "members": [{"member": "Mo(110), with half a layer of O in threefold hollows (2×1)", "note": "1s of C in CHO2, bonded to H and 2 O", "r²SCAN": 287.06, "RPBE": 286.83, "PBEsol": 286.91}, {"member": "W(110), with half a layer of O in threefold hollows (2×1)", "note": "1s of C in CH2O, bonded to H and O, and to W of the surface; its sort is unchecked against measurements", "r²SCAN": 284.29, "RPBE": 284.31, "PBEsol": 284.48}], "agreement": {"margin": 0.1, "all methods": {"on_each_member's_sign": {"agree": 2, "disagree": 0}, "on_each_pair's_order": {"agree": 1, "disagree": 0}}, "RPBE against r²SCAN": {"on_each_member's_sign": {"agree": 2, "disagree": 0}, "on_each_pair's_order": {"agree": 1, "disagree": 0}, "mean_difference": -0.105, "mean_absolute_difference_as_percent_of_the_mean_size": 0.0, "mean_absolute_difference_in_changes_between_members_as_percent_of_their_mean_size": 9.0}, "PBEsol against r²SCAN": {"on_each_member's_sign": {"agree": 2, "disagree": 0}, "on_each_pair's_order": {"agree": 1, "disagree": 0}, "mean_difference": 0.02, "mean_absolute_difference_as_percent_of_the_mean_size": 0.1, "mean_absolute_difference_in_changes_between_members_as_percent_of_their_mean_size": 12.3}}}, {"quantity": "shift from free HCOOH's C bonded to H and 2 O, in eV", "methods_and_checks": ["Plane-wave PAW DFT in VASP 6.6.1, as the difference of total energies with and without a core hole, corrected on a surface for the hole's periodic images. Each functional takes the same structure, which r²SCAN+rVV10 in our DFT code relaxed, mostly from a learned potential's proposal. Each element's binding energies are tied to one measured line, so the functionals' agreement on their size shows little, and it's their changes between members that test them. The runs have a frozen core, and on our test molecules r²SCAN's 2p shifts of Al, Si, P and S were on average 6 to 7% larger than all-electron PySCF's, by up to 0.6 eV, and some metals' were off by as large a share or more. A small shift whose initial- and final-state parts nearly cancel can be off by a larger one. A member with unlike atoms of an element gives the sort that its note names. Unless the quantity names an element, that atom can be of another element from one member to the next, as the one that binds comes first. Outside metals each face has its own zero, its vacuum level, so a change of binding energy between faces includes that of their potentials, and spectra wouldn't show it as it stands. Members can differ in their site and coverage, and their own records have the known errors."], "members": [{"member": "Mo(110), with half a layer of O in threefold hollows (2×1)", "note": "1s of C in CHO2, bonded to H and 2 O; counted from free HCOOH's C bonded to H and 2 O", "r²SCAN": -3.58, "RPBE": -3.7, "PBEsol": -3.52}, {"member": "W(110), with half a layer of O in threefold hollows (2×1)", "note": "1s of C in CH2O, bonded to H and O, and to W of the surface; counted from free HCOOH's C bonded to H and 2 O; its sort is unchecked against measurements", "r²SCAN": -6.36, "RPBE": -6.25, "PBEsol": -5.96}], "agreement": {"margin": 0.1, "all methods": {"on_each_member's_sign": {"agree": 2, "disagree": 0}, "on_each_pair's_order": {"agree": 1, "disagree": 0}}, "RPBE against r²SCAN": {"on_each_member's_sign": {"agree": 2, "disagree": 0}, "on_each_pair's_order": {"agree": 1, "disagree": 0}, "mean_difference": -0.005, "mean_absolute_difference_as_percent_of_the_mean_size": 2.3, "mean_absolute_difference_in_changes_between_members_as_percent_of_their_mean_size": 8.3}, "PBEsol against r²SCAN": {"on_each_member's_sign": {"agree": 2, "disagree": 0}, "on_each_pair's_order": {"agree": 1, "disagree": 0}, "mean_difference": 0.23, "mean_absolute_difference_as_percent_of_the_mean_size": 4.6, "mean_absolute_difference_in_changes_between_members_as_percent_of_their_mean_size": 12.2}}}, {"quantity": "shift from the substrate's own line, of a surface atom that the species has changed, in eV", "methods_and_checks": ["Plane-wave PAW DFT in VASP 6.6.1, as the difference of total energies with and without a core hole, corrected on a surface for the hole's periodic images. Each functional takes the same structure, which r²SCAN+rVV10 in our DFT code relaxed, mostly from a learned potential's proposal. Each element's binding energies are tied to one measured line, so the functionals' agreement on their size shows little, and it's their changes between members that test them. The runs have a frozen core, and on our test molecules r²SCAN's 2p shifts of Al, Si, P and S were on average 6 to 7% larger than all-electron PySCF's, by up to 0.6 eV, and some metals' were off by as large a share or more. A small shift whose initial- and final-state parts nearly cancel can be off by a larger one. A member with unlike atoms of an element gives the sort that its note names. Unless the quantity names an element, that atom can be of another element from one member to the next, as the one that binds comes first. Outside metals each face has its own zero, its vacuum level, so a change of binding energy between faces includes that of their potentials, and spectra wouldn't show it as it stands. Members can differ in their site and coverage, and their own records have the known errors."], "members": [{"member": "Mo(110), with half a layer of O in threefold hollows (2×1)", "note": "3d5/2 of surface Mo bonded to O and 10 Mo, and to O of the species", "r²SCAN": 0.39, "RPBE": 0.34, "PBEsol": 0.34}, {"member": "W(110), with half a layer of O in threefold hollows (2×1)", "note": "4f7/2 of surface W bonded to O and 10 W, and to O of the species; its sort is unchecked against measurements", "r²SCAN": 0.32, "RPBE": 0.28, "PBEsol": 0.27}], "agreement": {"margin": 0.1, "all methods": {"on_each_member's_sign": {"agree": 2, "disagree": 0}, "on_each_pair's_order": {"agree": 0, "disagree": 0, "too_close_to_tell": 1}}, "RPBE against r²SCAN": {"on_each_member's_sign": {"agree": 2, "disagree": 0}, "on_each_pair's_order": {"agree": 0, "disagree": 0, "too_close_to_tell": 1}, "mean_difference": -0.045, "mean_absolute_difference_as_percent_of_the_mean_size": 12.7, "mean_absolute_difference_in_changes_between_members_as_percent_of_their_mean_size": null}, "PBEsol against r²SCAN": {"on_each_member's_sign": {"agree": 2, "disagree": 0}, "on_each_pair's_order": {"agree": 0, "disagree": 0, "too_close_to_tell": 1}, "mean_difference": -0.05, "mean_absolute_difference_as_percent_of_the_mean_size": 14.1, "mean_absolute_difference_in_changes_between_members_as_percent_of_their_mean_size": null}}}]}